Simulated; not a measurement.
{"formula": "PO2F", "space_group": "P2_12_12_1", "property": "large polarons", "method": {"name": "r²SCAN+rVV10, by Fröhlich's model and Feynman's solution of it, from the band masses, the Born charges and the vibrations at Γ, with the response to a field in r²SCAN", "program": "dft", "known_error": "In our tests on six simple semiconductors and halides, the electrons' coupling lay within 20% of the value that follows from measurements in five (listed by Devreese, arXiv:cond-mat/0004497) and was half of it in CuCl (whose measured phonon we took from memory), and holes, edges of d or f bands and compounds of Pb, Bi or Po weren't tested."}, "notes": ["Masses are in electron masses, at the polar phonons' energy from each band edge, and α is the Fröhlich coupling. The model leaves out short-range forces, which can trap a carrier whatever its α.", "Here k is in the reciprocal vectors of the cell that is given.", "The remaining notes are on the crystal's structure and ground state.", "The gap in r²SCAN+rVV10 is typically 20 to 30% too narrow, by our tests."], "caution": "The crystal's structure or ground state is in some doubt; see the notes after the results.", "values": {"electron_frohlich_coupling": 2.61, "electron_polaron_binding_meV": 168, "electron_polaron_mass_m_e": 0.98, "hole_frohlich_coupling": 7.78, "hole_polaron_binding_meV": null, "hole_polaron_mass_m_e": null, "mean_longitudinal_polar_phonon_meV": 62}, "structure": {"cell": {"a": 4.597, "b": 4.745, "c": 8.902}, "sites": [["P", "4a", 0.3104, 0.1588, 0.0941], ["O", "4a", 0.134, 0.2812, 0.9558], ["O", "4a", 0.2365, 0.2608, 0.2421], ["F", "4a", 0.2192, 0.158, 0.5698]], "relaxed_in": "r²SCAN+rVV10", "starting_structure": "a calculated one from the Open Quantum Materials Database"}, "ground_state": {"method": "r²SCAN+rVV10", "program": "dft", "energy_above_hull_meV_per_atom": 15, "magnetic_order": "none"}, "notes_on_the_results": {"notes": ["ε∞ is 2.32 and ε₀ is 4.45, and 1/ε∞ − 1/ε₀, as a mean over directions, is 0.204. The longitudinal polar modes that screen most lie between 8 and 170 meV. One mean stands for them only roughly.", "Electrons, at Γ: the conductivity mass is 0.58, and α uses ⟨√m⟩² = 0.58. Summed over the polar modes, α is 2.61, and with a mean phonon of 62 meV the length √(ħ/2mω) is 10.3 Å. The polaron is bound by 168 meV, and its mass is 0.98.", "Holes, at the zone-boundary point k = (0.5, 0.5, 0): the conductivity mass is 5.1, and α uses ⟨√m⟩² = 5.1, over 2 bands. Summed over the polar modes, α is 7.78, and with a mean phonon of 62 meV the length √(ħ/2mω) is 3.4 Å. The polaron is bound by 583 meV, and its mass is 160. The bands' mixing, which is left out, would make the polaron heavier. By direction and band, the masses run from about 2.9 to 13 or more, so one mass stands for them only roughly. The polaron's binding and mass count as no value, since so strongly coupled a carrier may well trap itself and hop, which a large polaron's model doesn't describe. Another valley at a point near k = (0, 0, 0.2), 0.07 eV further from the gap, is left out.", "The remaining notes are on the crystal's structure and ground state.", "The crystal's relaxation moved far from the starting structure."]}, "run_times": {"this_property": ["r²SCAN+rVV10 finite-difference Γ-point phonons with their ground state (16 atoms, 48 k-points): 69 s on 16 vCPUs (Intel Xeon).", "r²SCAN DFPT permittivity and Born charges with their ground state (16 atoms, 48 k-points, further k-points of its own for the field's response): 12 s on 16 vCPUs (AMD EPYC).", "r²SCAN+rVV10 single point with band energies, 2 runs (16 atoms, 48 k-points, bands at 56 k-points): 10 to 11 s each on 16 vCPUs (Intel Xeon).", "r²SCAN+rVV10 single point with band energies, 3 runs (16 atoms, 48 k-points, bands at 8 k-points): 5 to 7 s each on 4 vCPUs (AMD EPYC), summing to 18 s.", "Together these used 28 vCPU-minutes."]}}